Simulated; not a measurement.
{"formula": "Cr2RuRh", "space_group": "Cm", "property": "orbital make-up of the electronic states", "method": {"name": "r²SCAN, with Löwdin's projections of the states", "program": "our DFT code", "known_error": "In our tests on 61 crystals, our DFT code and VASP agreed within 0.05 eV on a centre and 1 point on a share nine times in ten, but another choice of orbitals often changes a share by 10 to 60% of itself, and typically moves a centre by 0.1 eV, or by 0.3 for an early metal's d and 0.7 for a metal's p."}, "notes": ["Our DFT code projects the states on free atoms' orbitals, made orthogonal by Löwdin's method, and our own script averages over energy, so counts and shares are approximate.", "A shell's centre is the mean energy of the middle 80% of its filled states, over all its element's atoms, and its marks are the means around their 10% and 90% points. Its count includes its share of the bonds, so a formally empty shell has one too.", "Energies are from the Fermi level, and states are counted down to −12 eV, or −17 for Cr 3d. A shell may have gaps between its marks, so its centre is a mean and needn't be a level. Weight in a distant band can pull a mark far out, and the centre too.", "Densities of states are of both spins, and are converged to about 5%, except beside narrow peaks and in dips. Those at the Fermi level are averaged over about 0.1 eV, so beside a steep edge they take in its tail.", "The rest of the states lies in shells that aren't named, such as most elements' outer s, or in no orbital, as between the atoms. Most metals' empty p shells aren't projected on, so their neighbours' counts and shares take in part of that weight.", "The remaining notes are on the crystal's structure and ground state.", "r²SCAN puts the magnetic metals Cr, Fe and Co too low in energy beside many of their compounds, so one that has been made can seem unstable, most of all where that element is among its competing phases.", "r²SCAN can give a metal moments that are too large, or that the real one lacks, and can choose the wrong order.", "r²SCAN's large moments on Cr made several metals' volumes over 5% too large in our tests."], "caution": "The crystal's structure or ground state is in some doubt; see the notes after the results.", "values": {"filled_shells": {"Cr 3d": {"electrons_per_atom": 4.9, "centre_eV": -2.25, "lower_mark_eV": -4.6, "upper_mark_eV": -0.6}, "Ru 4d": {"electrons_per_atom": 7.3, "centre_eV": -2.76, "lower_mark_eV": -4.9, "upper_mark_eV": -0.7}, "Rh 4d": {"electrons_per_atom": 8.2, "centre_eV": -3.26, "lower_mark_eV": -5.1, "upper_mark_eV": -1.1}}, "states_at_the_fermi_level_per_eV_per_atom": 0.72, "mean_states_per_eV_per_atom_in_ranges_from_the_fermi_level": {"−1.5 to 0 eV": 1.17, "−0.3 to 0 eV": 0.8, "0 to 0.3 eV": 0.8, "0 to 1.5 eV": 0.95}, "shares_at_the_fermi_level_percent": {"Cr 3d": 48, "Ru 4d": 24, "Rh 4d": 16, "the rest": 12}, "states_at_the_fermi_level_per_eV_per_atom_of_its_element": {"Cr 3d": 0.69, "Ru 4d": 0.7, "Rh 4d": 0.47}}, "structure": {"cell": {"a": 9.654, "b": 2.74, "c": 4.577, "beta": 116.87}, "sites": [["Cr", "2a", 0, 0, 0], ["Cr", "2a", 0.2487, 0, 0.5826], ["Ru", "2a", 0.4999, 0, 0.5043], ["Rh", "2a", 0.7502, 0, 0.082]], "relaxed_in": "r²SCAN", "starting_structure": "a calculated one from the Alexandria database"}, "ground_state": {"method": "r²SCAN", "program": "our DFT code", "energy_above_hull_meV_per_atom": 100, "magnetic_order": "ferrimagnetic"}, "notes_on_the_results": {"notes": ["Within 1.5 eV of the Fermi level the density of states, per eV and atom and averaged over about 0.1 eV, is highest (1.55) at −1.10 eV. Within 1.5 eV of the Fermi level it is lowest (0.72) at +0.05 eV.", "The remaining notes are on the crystal's structure and ground state.", "The crystal's relaxation moved far from the starting structure."]}, "run_times": {"this_property": ["Our DFT code, r²SCAN single point with density of states (4 atoms, 1,764 k-points, 10,000-point k-mesh for the density of states, spin-polarised): 60 s on 16 vCPUs (AMD EPYC)."]}}